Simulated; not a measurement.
{"formula": "BiCuO3", "space_group": "Pnma", "property": "surface energy and band edges", "of": {"face": "(0 1 1)", "termination": "half a plane of O, with half a plane of Cu at 0.75 Å, half a plane of O at 1.50 Å and Bi at 1.80 Å beneath it as cut"}, "method": {"name": "r²SCAN on a slab, with HSE06 for the band edges that are marked so", "program": "dft", "known_error": "In our tests on ten faces, ionisation energies were on average 0.4 eV off in HSE06 and 0.8 in r²SCAN, and up to 1.1 and 1.7 too low (MgO), and seven faces' affinities 0.3 and 0.4 eV off on average, and up to 0.9 and 1.2; the surface energy is untested."}, "notes": ["The band edges are the crystal's own, and leave out the face's states in the gap.", "The cut isn't flat, but goes round some atoms.", "The cut breaks 5.6 Bi–O (2.21 to 2.28 Å) and 2.8 Cu–O (1.85 Å) bonds per nm², for the two new faces together.", "The slab is bare and stoichiometric. A learned potential (PET-OMat) chose its cut and starting positions, from which r²SCAN relaxed it, with its middle held. A reconstruction may have been missed.", "The remaining notes are on the crystal's structure and ground state.", "r²SCAN binds monovalent Cu in oxides too weakly against divalent Cu and the metal, by about 0.1 eV for each Cu atom in our test against measurement. So it makes Cu₂O unstable against CuO and Cu, though the real one is stable.", "r²SCAN puts Cu's and Ag's filled d levels too high, so such a compound's gap is typically 0.8 to 1.5 eV too narrow, and can close."], "caution": "The crystal's structure or ground state is in some doubt; see the notes after the results.", "structure": {"cell": {"a": 8.892, "b": 6.124, "c": 5.299}, "sites": [["Bi", "4c", 0.1832, 0.25, 0.5123], ["Cu", "4a", 0, 0, 0], ["O", "4c", 0.4266, 0.25, 0.6507], ["O", "8d", 0.1701, 0.4963, 0.8163]], "relaxed_in": "r²SCAN", "starting_structure": "a calculated one from the Alexandria database", "slab": {"atoms": 100, "thickness_A": 20.0, "surface_cell": {"a": 8.1, "b": 8.89, "gamma": 90.0}}}, "values": {"surface_energy_J_per_m2": 0.73, "ionisation_energy_eV": 6.45, "electron_affinity_eV": 5.64, "ionisation_energy_hse06_eV": 6.98, "electron_affinity_hse06_eV": 5.39, "gap_at_face_eV": 0.46, "filled_surface_states_above_valence_top_eV": 0.35, "tensile_surface_stress_averaged_over_directions_N_per_m": -0.2, "outer_atoms_move_out_from_slab_middle_A": {"O": -0.22}}, "ground_state": {"method": "r²SCAN", "program": "dft", "energy_above_hull_meV_per_atom": 28, "magnetic_order": "none"}, "notes_on_the_results": {"notes": ["The values leave out spin–orbit coupling, which takes the crystal's gap from 0.81 to 0.81 eV, and can move both band edges.", "The remaining notes are on the crystal's structure and ground state.", "The crystal's relaxation moved far from the starting structure."]}, "run_times": {"this_property": ["The learned potential PET-OMat, first guess at the structure, which DFT may not use (20 atoms): 11 s on 4 vCPUs (AMD EPYC).", "The learned potential PET-OMat, screening and relaxations of candidate slabs, 3 runs (at most 128 atoms): from 2.4 min (1 face) to 8.9 min (13 faces) on 16 vCPUs, summing to 15 min.", "r²SCAN relaxation in a fixed cell, 8 runs (cell with vacuum): from 31 s (40 atoms, 12 k-points, 6 steps) to 80 s (100 atoms, 9 k-points, 5 steps) on 16 vCPUs (AMD EPYC), summing to 7.0 min.", "r²SCAN single point, 9 runs (cell with vacuum): from 18 s (60 atoms, 4 k-points) to 2.0 min (100 atoms, 16 k-points) on 16 vCPUs (AMD EPYC), summing to 6.7 min.", "r²SCAN single point, 6 runs: from 26 s (20 atoms, 120 k-points) to 41 s (40 atoms, 6 k-points, cell with vacuum) on 4 vCPUs (AMD EPYC), summing to 3.5 min.", "r²SCAN single point with band energies, 4 runs (cell with vacuum): from 73 s (60 atoms, 20 k-points, bands at 16 k-points) to 3.4 min (100 atoms, 16 k-points, bands at 16 k-points) on 16 vCPUs (AMD EPYC), summing to 7.1 min.", "r²SCAN single point with band energies, 2 runs (20 atoms, bands at 1 k-point): 18 s (75 k-points) and 28 s (90 k-points) on 4 vCPUs (AMD EPYC).", "HSE06 single point with band energies (20 atoms, 75 k-points, bands at 3 k-points): 40 s on 16 vCPUs (AMD EPYC).", "HSE06 single point, 4 runs (cell with vacuum): from 95 s (40 atoms, 6 k-points) to 2.0 min (40 atoms, 12 k-points) on 16 vCPUs (AMD EPYC), summing to 7.1 min.", "Together these used 12 vCPU-hours.", "These runs were for 4 cuts of its faces together."]}}